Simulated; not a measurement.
{"formula": "Ti6PtZn", "space_group": "Pm-3", "property": "magnetic moments under pressure", "method": {"name": "r²SCAN, from cells of slightly less and more volume with the shape and atoms relaxed, at 0 K", "program": "dft", "known_error": "In our tests of r²SCAN on three strongly magnetic metals, the net moment's fall with pressure was within 12% of the measured one in two of them, but three times too small in YFe₂, and in 29 crystals whose d ln m/d ln V was 1 or more, another meta-GGA found no magnetic order in half, and typically differed by a factor of two in the rest."}, "notes": ["The values leave out spin–orbit coupling."], "caution": "The crystal's structure or ground state is in some doubt; see the notes after the results.", "values": {"log_moment_slope_with_log_volume": 2.92, "hydrostatic_bulk_modulus_GPa": 138}, "structure": {"cell": {"a": 5.038}, "sites": [["Ti", "6f", 0.2507, 0, 0.5], ["Pt", "1a", 0, 0, 0], ["Zn", "1b", 0.5, 0.5, 0.5]], "relaxed_in": "r²SCAN", "starting_structure": "a calculated one from the Open Quantum Materials Database"}, "ground_state": {"method": "r²SCAN", "program": "dft", "energy_above_hull_meV_per_atom": 14, "magnetic_order": "antiferromagnetic"}, "notes_on_the_results": {"notes": ["With 2% less and more volume (steps of 0.02 in ln V), and the shape and atoms relaxed, in the same magnetic order, the pressure changes by +2.86 and −2.64 GPa, which is a bulk modulus of 138 GPa.", "The integral of the spin density's size, which is 0.37 μB per atom, changes by −5.76% when squeezed and by +5.90% when stretched, so d ln m/d ln V is 2.92.", "The remaining notes are on the crystal's structure and ground state.", "DFT often gives a metal weak moments that the real one lacks, so this one's may not be real.", "In its magnetic order, a distortion strains the crystal by up to 0.2% and shifts atoms by up to 0.01 Å, which is averaged out in the structure that is given."]}, "run_times": {"this_property": ["r²SCAN relaxation in a fixed cell, 7 runs (16 atoms, 7×7×7 k-mesh, spin-polarised): from 19 s (1 step) to 41 s (2 steps) on 16 vCPUs (AMD EPYC), summing to 3.7 min."]}}